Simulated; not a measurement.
{"formula": "La2Pt4SbAs3", "space_group": "P-4m2", "property": "Bader charges", "method": {"name": "r²SCAN, with Bader's analysis of the density", "program": "our DFT code", "known_error": "In our tests on over 100 crystals, our DFT code's and VASP's mean charges of an element differed by 0.01 e in the median, and by about 0.3 e at most, in perchlorates, where our DFT code's match a calculation with all the electrons."}, "notes": ["Sites are numbered by element in the order of the structure's list, and are given only where an element's atoms differ by 0.05 e or more.", "A Bader charge is not an oxidation state: in a salt it's usually smaller, and in an alloy it also counts how the atoms share the space.", "Our own script averages the atoms' charges, and gives any maximum of the density on a bond between two like atoms of a non-metal or metalloid to those atoms.", "Electrons between the atoms, as in an electride, count as an atom's unless the density has a maximum there.", "The values leave out spin–orbit coupling."], "values": {"mean_charges_e": {"La": 1.68, "Pt": -0.86, "Sb": 0.39, "As": -0.1}, "charges_of_unlike_sites_e": {"Pt1": -0.72, "Pt2": -0.71, "Pt3": -1.01}, "mean_basin_volumes_Å3": {"La": 21.6, "Pt": 22.3, "Sb": 20.3, "As": 18.1}}, "structure": {"cell": {"a": 4.539, "c": 10.037}, "sites": [["La", "2g", 0, 0.5, 0.2364], ["Pt", "1a", 0, 0, 0], ["Pt", "1b", 0.5, 0.5, 0], ["Pt", "2g", 0, 0.5, 0.6298], ["Sb", "1c", 0.5, 0.5, 0.5], ["As", "1d", 0, 0, 0.5], ["As", "2g", 0, 0.5, 0.875]], "relaxed_in": "r²SCAN", "starting_structure": "a calculated one from the Alexandria database"}, "ground_state": {"method": "r²SCAN", "program": "our DFT code", "energy_above_hull_meV_per_atom": 116, "magnetic_order": "none"}, "run_times": {"this_property": ["Our DFT code, r²SCAN single point with Bader charges (10 atoms, 432 k-points): 65 s on 4 vCPUs (Intel Xeon)."]}}